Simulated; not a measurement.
{"formula": "HfPdAg", "space_group": "P4/nmm", "property": "electric field gradients and quadrupole couplings", "method": {"name": "r²SCAN", "program": "our DFT code", "known_error": "In our tests on 74 crystals, 83 quadrupole couplings of various elements lay typically 10% from the measured ones, and within 25% four times in five, though small ones can be far off."}, "notes": ["The gradients are for atoms at rest. Vzz is the tensor's principal value of largest size. A coupling is the size of eQVzz/h, for the isotope's tabulated quadrupole moment Q (Stone, IAEA, INDC(NDS)-0833, 2021).", "Spin–orbit coupling is left out, which can move the gradients at and beside Hf. In our tests it moved some heavy elements' by next to nothing, and Bi's in Bi₂Se₃ by over half.", "The gradient at Pd is what is left of large parts that cancel. In our repeats of gradients over 0.3 × 10²¹ V/m² that passed our other checks, our DFT code's and VASP's sizes differed by over a quarter at 3 of 36 sites of Pd and 12 of 55 of Pt."], "caution": "Some of these results are doubtful; see the notes after them.", "structure": {"origin_choice": 2, "cell": {"a": 3.486, "c": 8.716}, "sites": [["Hf", "2c", 0.25, 0.25, 0.2324], ["Pd", "2c", 0.25, 0.25, 0.9092], ["Ag", "2c", 0.25, 0.25, 0.5806]], "relaxed_in": "r²SCAN", "starting_structure": "a calculated one from the Open Quantum Materials Database"}, "values": {"sites": {"Hf": {"Vzz_1e21_V_per_m2": 5.98, "asymmetry": 0.0, "Vzz_axis": "along c (along its bonds to Ag and Pd)", "isotope": "177Hf", "quadrupole_coupling_size_MHz": 487, "highest_NQR_line_MHz": 104}, "Pd": {"Vzz_1e21_V_per_m2": -6.97, "asymmetry": 0.0, "isotope": "105Pd", "quadrupole_coupling_size_MHz": 111, "highest_NQR_line_MHz": 33.4}, "Ag": {"Vzz_1e21_V_per_m2": -5.0, "asymmetry": 0.0}}}, "ground_state": {"method": "r²SCAN", "program": "our DFT code", "energy_above_hull_meV_per_atom": 0, "magnetic_order": "none"}, "notes_on_the_results": {"notes": ["At Pd and Ag, a coarser mesh of k-points may change the gradient by up to a quarter, or by 0.04 × 10²¹ V/m² where it is small."]}, "run_times": {"this_property": ["Our DFT code, r²SCAN single point with electric field gradients (6 atoms, 3,888 k-points): 17 s on 16 vCPUs (AMD EPYC).", "Our DFT code, r²SCAN single point with electric field gradients (6 atoms, 1,620 k-points): 26 s on 4 vCPUs (AMD EPYC).", "Together these used 6.3 vCPU-minutes."]}}